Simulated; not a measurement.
{"film": "amorphous SnO₂", "guest": "Sr", "method": "Plane-wave PAW DFT in our DFT code, at Γ, in fixed periodic cells with one added atom of the guest. Many starts were proposed by a learned potential, and r²SCAN found every structure here, with a cutoff of 330 eV, coarse grids and a held total spin. Energies are single points at those structures, with a free spin and the program's search for lower electronic states, in r²SCAN, r²SCAN+rVV10 and PBEsol at 570 eV, and in HSE06 and DD-PBE0 at 510 eV. (The cutoffs are smooth, and the program's warnings quote their upper ends, 10% higher.) Another method may prefer another site, spin or path than r²SCAN's. DD-PBE0 is PBE0 with 1/ε∞ of exact exchange, here 0.23. A full shell with a wide gap was tested for a magnetic state only in r²SCAN. There is no spin–orbit coupling, and no thermal or zero-point term. A cell's highest filled and lowest empty Kohn–Sham levels are given where they lie at the guest, shifted for its images, which can put them outside the gap.", "cells": "The film is modelled by 6 periodic cells, with no surface, which were chosen from 8 for a low energy and a wide gap. First the learned potential PET-MAD-S 1.6 quenched them from the melt at a median rate of about 60 K/ps, with springs to keep hot anions from pairing. r²SCAN, in an earlier build of our DFT code, then aged each by keeping whichever of over 100 local disturbances lowered it, and r²SCAN+rVV10 relaxed it to zero stress. This record uses 2 of them.", "check_against_measurements": "We found no measured energy of solution or charge level to check these against. Ten ions' bonds in silica, two silicate glasses and As₂Se₃ were a mean of 3.7% from those in X-ray absorption, and mostly too long, which missed our mark of 3%. The measured ions have compensating charges nearby, which these lack, and six are in a glass of another composition.", "known_errors": "Cells scatter by a median 0.14 eV, and in 10 trials another seed's first search moved the stablest energy by a mean of 0.15 eV (each about 6% of a typical one), and at worst by 0.65 eV. In cells four times as large, 9 energies at charge +1 moved by a mean of 0.02 eV (about 1%), 16 at +2 by 0.10 eV (2%), and 10 at higher charges by 0.25 eV (5%), and at worst by 0.53 eV. About a tenth of charged sites have a potential that is centred away from the guest, and can be further off. VASP's r²SCAN, at the same structures, differed from 21 energies of solution by a mean of 0.04 eV (1.5%). A search twice as hard found a site over 0.1 eV lower for 16 of 81 charges, and ended that much higher for 3. Real films have rarer and deeper sites, and other defects, than a few small cells do, and their density may differ.", "film_alone": {"atoms_in_a_cell": {"O": 70, "Sn": 35}, "density_g_per_cm3": 6.86, "r²SCAN_permittivity_at_Γ_as_a_median_of_three_cells": {"static": 14.66, "optical": 4.26}, "gap_at_Γ_eV": {"r²SCAN": 1.22, "r²SCAN+rVV10": 1.19, "PBEsol": 0.62, "HSE06": 2.26, "DD-PBE0": 2.8}}, "definitions": "An energy of solution is that of moving one atom from its own crystal (fcc Sr, relaxed in each semilocal method on a dense mesh), or from the vacuum, to the lowest site found in a cell. Any electrons go to or from the middle of that method's gap. A real contact sets another Fermi level, and each eV higher adds the charge × 1 eV, so a negative energy needn't mean that the metal dissolves. A charge is the whole cell's, and needn't be the guest's oxidation state. Its images are corrected by Kumagai and Oba's scheme. Charges from 0 to +2 were tried. A learned potential relaxed over 100 starts in a cell, in its voids and its bonds, and at each charge r²SCAN relaxed the lowest few and some others. In cell 1 r²SCAN also started from low sites found there for Ca and Ba. In cell 2 r²SCAN also started from low sites found there for Ca. The guest replaces no atom, so a slow reaction with the film could end lower. A charge has values only if r²SCAN leaves no loose electron, hole or spin in the film in at least half of the cells, though the film's own bonds may take up or give a pair of electrons. A level under 0 or over the gap lies in a band. Two of the film's atoms count as bonded up to 0.33 Å over their covalent radii's sum, unless both are Si, Ge, B or P and they share two or more N, O or C neighbours. A bond is listed as broken or made only if their distance also changes by over 0.5 Å, and a metal's contacts with metals, Si or Ge aren't listed.", "stablest_charge_at_mid-gap": {"r²SCAN": "+2", "r²SCAN+rVV10": "+2", "PBEsol": "+2", "HSE06": "+2", "DD-PBE0": "+2"}, "its_mean_energy_of_solution_eV": {"from_its_crystal": {"r²SCAN": -7.6, "r²SCAN+rVV10": -7.91, "PBEsol": -7.41}, "from_the_free_atom": {"r²SCAN": -9.43, "r²SCAN+rVV10": -9.89, "PBEsol": -9.22, "HSE06": -9.78, "DD-PBE0": -9.74}}, "methods_agree_on": {"the_sign_from_its_crystal": true, "the_sign_from_the_free_atom": true}, "by_charge": {"+2": {"mean_from_its_crystal_eV": {"r²SCAN": -7.6, "r²SCAN+rVV10": -7.91, "PBEsol": -7.41}, "mean_from_the_free_atom_eV": {"r²SCAN": -9.43, "r²SCAN+rVV10": -9.89, "PBEsol": -9.22, "HSE06": -9.78, "DD-PBE0": -9.74}, "r²SCAN_lowest_sites": {"cell 1": {"from_its_crystal_eV": -8.16, "charge_correction_in_that_eV": 0.46, "film's_bonds_changed": {"broken": {"Sn–O": 12}, "made": {"Sn–O": 14}}, "neighbours_Å": "O 2.37, O 2.49, O 2.50, O 2.58, O 2.79, O 3.04", "guest's_Bader_charge_e": 1.69, "cell's_moment_μB": 0, "atoms_within_3.6_Å_of_the_guest_xyz": "O -0.08 2.28 0.66; O -1.89 -0.88 -1.36; O 0.16 -2.17 -1.22; O 0.15 0.97 -2.38; O 2.68 -0.79 -0.08; O -2.59 1.53 -0.44; O -1.66 1.05 2.54; Sn 1.98 -2.63 -0.79; Sn -2.00 2.54 1.08; O 1.82 -2.64 1.38; Sn -1.43 0.10 -3.19; O -1.21 -3.08 1.29"}, "cell 2": {"from_its_crystal_eV": -7.04, "charge_correction_in_that_eV": 0.52, "film's_bonds_changed": {"broken": {"Sn–O": 19}, "made": {"Sn–O": 17}}, "neighbours_Å": "O 2.40, O 2.40, O 2.49, O 2.62, O 2.62, O 2.66, O 3.17", "guest's_Bader_charge_e": 1.66, "cell's_moment_μB": 0, "atoms_within_3.6_Å_of_the_guest_xyz": "O -1.47 1.88 0.25; O 2.10 -1.15 0.18; O -0.07 -0.28 -2.48; O 0.43 -1.50 2.10; O 1.10 2.36 -0.25; O -2.24 -0.88 1.13; O 1.03 1.57 2.56; O -2.11 -2.28 -1.09; Sn 1.26 -2.94 0.85; O 0.41 -3.19 -0.96; Sn -3.03 1.10 1.01; Sn 2.58 1.89 -1.47; Sn -1.76 -1.33 -2.79; Sn -1.52 -1.20 3.00"}}}}, "charges_with_no_value": {"0": "In r²SCAN an electron lies in the film, away from the guest, in most or all of the cells.", "+1": "In r²SCAN an electron lies in the film, away from the guest, in most or all of the cells."}, "run_times": ["the guest's starting places, by geometry alone, 2 runs: 5 s each on 4 vCPUs (AMD EPYC 9755).", "relaxations with a learned potential, and not DFT, 12 runs (106 atoms): 4 to 24 s each on one shared H100.", "relaxations at each charge, in r²SCAN at the searches' cutoff, in our DFT code, 2 runs (106 atoms): 45 to 46 s each on one H100.", "relaxations at each charge, in r²SCAN at the searches' cutoff, in our DFT code, 3 runs (106 atoms): 2 to 74 s each on 4 vCPUs (AMD EPYC, AMD EPYC 9755).", "relaxations of the film with the guest taken out, in r²SCAN at the searches' cutoff, in our DFT code, 3 runs (105 atoms): 51 to 256 s each on 4 vCPUs (AMD EPYC 9755).", "single points in r²SCAN, with the search for lower states, in our DFT code, 3 runs (105 atoms): 69 to 122 s each on 8 vCPUs (AMD EPYC 9755).", "single points in r²SCAN, then r²SCAN+rVV10, then PBEsol, with the search for lower states, in our DFT code, 4 runs (105 to 106 atoms): 126 to 190 s each on 8 vCPUs (AMD EPYC, AMD EPYC 9755).", "single points in HSE06, then DD-PBE0, with the search for lower states, in our DFT code, 2 runs (105 atoms): 25 to 34 s each on one H200.", "single points in HSE06, then DD-PBE0, with the search for lower states, in our DFT code, 2 runs (106 atoms): 26 to 27 s each on one H100.", "the free atom in r²SCAN, in our DFT code (1 atoms): 42 s on 8 vCPUs (AMD EPYC).", "the free atom in r²SCAN+rVV10, in our DFT code (1 atoms): 44 s on 8 vCPUs (AMD EPYC).", "the free atom in PBEsol, in our DFT code (1 atoms): 8 s on 8 vCPUs (AMD EPYC).", "the free atom in HSE06, in our DFT code (1 atoms): 36 s on 8 vCPUs (AMD EPYC).", "the free atom in DD-PBE0, in our DFT code (1 atoms): 29 s on 8 vCPUs (AMD EPYC).", "the guest's own crystal, relaxed in r²SCAN, in our DFT code (1 atoms): 41 s on 8 vCPUs (AMD EPYC).", "the guest's own crystal, relaxed in r²SCAN+rVV10, in our DFT code (1 atoms): 44 s on 8 vCPUs (AMD EPYC).", "the guest's own crystal, relaxed in PBEsol, in our DFT code (1 atoms): 12 s on 8 vCPUs (AMD EPYC)."]}